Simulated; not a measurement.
{"formula": "MgCuAu3", "space_group": "C2/c", "property": "plasma frequency and Fermi velocity", "method": {"name": "r²SCAN", "program": "The DFT code and BoltzTraP2 26.3.1", "known_error": "In our tests on 28 metals, its plasma frequencies missed the measured ones by 13% in the median and were mostly too high, most of all in the magnets Fe and FeSn, at 1.7 and 2.6 times the measured."}, "notes": ["BoltzTraP2 interpolated the bands from 2948 irreducible k-points. The sums over the Fermi surface are at 300 K, without spin–orbit coupling. The plasma frequency is Drude's, unscreened. All electrons are taken to have one mean free path λ, which isn't calculated. Correlations that make electrons heavier are left out."], "values": {"plasma_frequency_eV": 7.34, "rms_fermi_velocity_1e5_m_per_s": 11.0, "resistivity_times_mean_free_path_1e-16_ohm_m2": 10.4, "lowest_plasma_frequency_eV": 6.86, "highest_plasma_frequency_eV": 7.84, "resistivity_times_mean_free_path_along_best_axis_1e-16_ohm_m2": 9.24, "resistivity_times_mean_free_path_along_worst_axis_1e-16_ohm_m2": 11.6}, "structure": {"cell": {"a": 4.737, "b": 14.815, "c": 4.733, "beta": 102.84}, "sites": [["Mg", "4e", 0, 0.1522, 0.25], ["Cu", "4e", 0, 0.3529, 0.25], ["Au", "4e", 0, 0.5555, 0.25], ["Au", "4e", 0, 0.7492, 0.25], ["Au", "4e", 0, 0.9425, 0.25]], "relaxed_in": "r²SCAN", "starting_structure": "a calculated one from the Alexandria database"}, "ground_state": {"method": "r²SCAN", "program": "dft", "energy_above_hull_meV_per_atom": 41, "magnetic_order": "none"}, "notes_on_the_results": {"notes": ["The plasma frequency is 7.84 eV at 9° from [101], 7.30 at 9° from [10−1] and 6.86 along b, with a root mean square of 7.34. On their own k-mesh, these sums have 0.27 states per eV and atom at the Fermi level.", "The resistivity times λ is 9.24 × 10⁻¹⁶ Ω m² at 9° from [101], 10.6 at 9° from [10−1] and 11.6 along b, with a harmonic mean of 10.4."]}, "run_times": {"this_property": ["r²SCAN single point with band energies, 11 runs (10 atoms, 336 k-points): from 14 s (bands at 320 k-points) to 30 s (bands at 737 k-points) on 16 vCPUs (AMD EPYC), summing to 4.1 min.", "BoltzTraP2, band interpolation and Boltzmann transport, 4 runs (10 atoms, 7 bands): from 15 s (153 irreducible k-points) to 66 s (2,948 irreducible k-points) on 4 vCPUs (AMD EPYC), summing to 1.9 min.", "Together these used 74 vCPU-minutes."]}}